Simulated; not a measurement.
{"formula": "PaBe13", "space_group": "Fm-3c", "property": "plasma frequency and Fermi velocity", "method": {"name": "r²SCAN", "program": "The DFT code and BoltzTraP2 26.3.1", "known_error": "In our tests on 28 metals, its plasma frequencies missed the measured ones by 13% in the median and were mostly too high, most of all in the magnets Fe and FeSn, at 1.7 and 2.6 times the measured."}, "notes": ["BoltzTraP2 interpolated the bands from 195 irreducible k-points. The sums over the Fermi surface are at 300 K, without spin–orbit coupling. The plasma frequency is Drude's, unscreened. All electrons are taken to have one mean free path λ, which isn't calculated. Correlations that make electrons heavier are left out.", "In reality an actinide's 5f bands are much changed by spin–orbit coupling and by correlation, which are left out, so these figures are only a rough guide wherever those bands reach the Fermi level.", "The remaining notes are on the crystal's structure and ground state.", "Few compounds of Pa have been made, so a missing competing phase is likelier than usual.", "DFT can miss strong correlation in the 5f bands of protactinium, so the real states at the Fermi level may be quite different."], "values": {"plasma_frequency_eV": 3.1, "rms_fermi_velocity_1e5_m_per_s": 3.43, "resistivity_times_mean_free_path_1e-16_ohm_m2": 18.3}, "structure": {"cell": {"a": 10.203}, "sites": [["Pa", "8a", 0.25, 0.25, 0.25], ["Be", "8b", 0, 0, 0], ["Be", "96i", 0, 0.1152, 0.1758]], "relaxed_in": "r²SCAN", "starting_structure": "a calculated one from the Materials Project"}, "ground_state": {"method": "r²SCAN", "program": "dft", "energy_above_hull_meV_per_atom": 0, "magnetic_order": "none"}, "notes_on_the_results": {"notes": ["On their own k-mesh, these sums have 0.30 states per eV and atom at the Fermi level."]}, "run_times": {"this_property": ["r²SCAN single point with band energies, 7 runs (28 atoms, 6×6×6 k-mesh): from 6 s (bands at 20 k-points) to 17 s (bands at 320 k-points) on 16 vCPUs (AMD EPYC), summing to 75 s.", "BoltzTraP2, band interpolation and Boltzmann transport, 4 runs (28 atoms, 10 bands): from 4 s (84 irreducible k-points) to 5 s (195 irreducible k-points) on 4 vCPUs (AMD EPYC), summing to 19 s.", "Together these used 21 vCPU-minutes."]}}